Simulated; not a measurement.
{"formula": "CrRu6Al5", "space_group": "Cmmm", "property": "orbital make-up of the electronic states", "method": {"name": "r²SCAN, with Löwdin's projections of the states", "program": "our DFT code", "known_error": "In our tests on 61 crystals, our DFT code and VASP agreed within 0.05 eV on a centre and 1 point on a share nine times in ten, but another choice of orbitals often changes a share by 10 to 60% of itself, and typically moves a centre by 0.1 eV, or by 0.3 for an early metal's d and 0.7 for a metal's p."}, "notes": ["Our DFT code projects the states on free atoms' orbitals, made orthogonal by Löwdin's method, and our own script averages over energy, so counts and shares are approximate.", "A shell's centre is the mean energy of the middle 80% of its filled states, over all its element's atoms, and its marks are the means around their 10% and 90% points. Its count includes its share of the bonds, so a formally empty shell has one too.", "Energies are from the Fermi level, and states are counted down to −12 eV, or −17 for Cr 3d and Al 3p. A shell may have gaps between its marks, so its centre is a mean and needn't be a level. Weight in a distant band can pull a mark far out, and the centre too.", "Densities of states are of both spins, and are converged to about 5%, except beside narrow peaks and in dips. Those at the Fermi level are averaged over about 0.1 eV, so beside a steep edge they take in its tail.", "The rest of the states lies in shells that aren't named, such as most elements' outer s, or in no orbital, as between the atoms. Most metals' empty p shells aren't projected on, so their neighbours' counts and shares take in part of that weight.", "The remaining notes are on the crystal's structure and ground state.", "r²SCAN puts the magnetic metals Cr, Fe and Co too low in energy beside many of their compounds, so one that has been made can seem unstable, most of all where that element is among its competing phases."], "structure": {"cell": {"a": 4.203, "b": 12.605, "c": 5.954}, "sites": [["Cr", "2a", 0, 0, 0], ["Ru", "4l", 0, 0.5, 0.2453], ["Ru", "8n", 0, 0.1642, 0.2486], ["Al", "2d", 0, 0, 0.5], ["Al", "4i", 0, 0.3322, 0], ["Al", "4j", 0, 0.334, 0.5]], "relaxed_in": "r²SCAN", "starting_structure": "a calculated one from the Alexandria database"}, "values": {"filled_shells": {"Cr 3d": {"electrons_per_atom": 4.9, "centre_eV": -2.83, "lower_mark_eV": -4.6, "upper_mark_eV": -1.0}, "Ru 4d": {"electrons_per_atom": 7.5, "centre_eV": -2.37, "lower_mark_eV": -4.9, "upper_mark_eV": -0.6}, "Al 3p": {"electrons_per_atom": 2.0, "centre_eV": -3.74, "lower_mark_eV": -7.0, "upper_mark_eV": -1.0}}, "states_at_the_fermi_level_per_eV_per_atom": 0.55, "mean_states_per_eV_per_atom_in_ranges_from_the_fermi_level": {"−1.5 to 0 eV": 1.07, "−0.3 to 0 eV": 0.69, "0 to 0.3 eV": 0.44, "0 to 1.5 eV": 0.6}, "shares_at_the_fermi_level_percent": {"Ru 4d": 79, "Cr 3d": 8, "Al 3p": 8, "the rest": 5}, "states_at_the_fermi_level_per_eV_per_atom_of_its_element": {"Cr 3d": 0.54, "Ru 4d": 0.87, "Al 3p": 0.1}}, "ground_state": {"method": "r²SCAN", "program": "our DFT code", "energy_above_hull_meV_per_atom": 2, "magnetic_order": "none"}, "notes_on_the_results": {"notes": ["Within 1.5 eV of the Fermi level the density of states, per eV and atom and averaged over about 0.1 eV, is highest (1.49) at −1.10 eV. It stays above half of that from −2.18 to −0.23 eV, which reaches beyond those 1.5 eV. Within 1.5 eV of the Fermi level it is lowest (0.38) at +0.30 eV."]}, "run_times": {"this_property": ["Our DFT code, r²SCAN single point with density of states (12 atoms, 486 k-points, 3,179-point k-mesh for the density of states): 27 s on 16 vCPUs (AMD EPYC)."]}}